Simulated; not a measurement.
{"formula": "SrPdGe", "space_group": "P2_1/c", "property": "band gap", "method": {"name": "HSE06, without phonons or spin–orbit coupling", "program": "dft", "known_error": "In our tests HSE06 closed several narrow gaps, of up to 0.3 eV, and an optical one of 0.75 eV. A zero can also be false where the real crystal has a lower symmetry."}, "values": {"band_gap_eV": 0.0}, "structure": {"cell": {"a": 6.361, "b": 6.325, "c": 7.971, "beta": 118.21}, "sites": [["Sr", "4e", 0.1996, 0.1396, 0.3845], ["Pd", "4e", 0.3898, 0.6008, 0.316], ["Ge", "4e", 0.2558, 0.6377, 0.561]], "relaxed_in": "r²SCAN", "starting_structure": "a calculated one from the Alexandria database"}, "ground_state": {"method": "r²SCAN", "program": "dft", "energy_above_hull_meV_per_atom": 0, "band_gap_eV": 0.0, "magnetic_order": "none"}, "run_times": {"this_property": ["HSE06 single point with band energies (12 atoms, 72 k-points, bands at 4 k-points): 38 s on 16 vCPUs (AMD EPYC)."]}}